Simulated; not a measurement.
{"property": "how strain changes a hop's barrier", "host": "zircon-type ZrSiO4", "formula": "ZrSiO4", "defect": "an interstitial Ge", "symbol": "Ge_i", "method": "Plane-wave PAW DFT, in a supercell of 180 sites with one k-point away from Γ, Gaussian smearing of 0.01 eV and no symmetry, at 0 K and without vibrations, dispersion or spin–orbit coupling. The starts are the lowest form and the highest saddle of the lowest path for long-range travel that a search with elastic bands had found in r²SCAN, without strain and with an older build. r²SCAN relaxed the atoms to 0.005 eV/Å without strain, and to 0.01 at each strain of the series. The saddle, to twice those forces, came from a minimum-mode search that tested its curvature and order once but not its ends, and was mostly followed by relaxations across that mode and our own Newton steps along it. HSE06 and PBEsol each moved the atoms again, without strain. Each method has its own lattice and elastic constants, and its cutoff's middle is 570 eV in r²SCAN, 510 eV in HSE06 and 510 eV in PBEsol. Each relaxed cell was searched for lower electronic states. A strained one starts from the unstrained structure and magnetic order, so another form may come lower under strain. Dipoles come from the stress less the perfect supercell's, averaged over the defect's own symmetry.", "known_error": "This kind missed its check against measurements. The main methods missed five measured migration volumes, all small, by 93% of their mean size on average. Only one was in a host with a gap, germanium, where r²SCAN has the right sign but over twice the size. No saddle's anisotropy was checked. A migration volume can depend on the supercell's size, mostly in oxides and Ge. In r²SCAN a larger supercell changed 13 of 77 migration volumes by over 10% and 0.5 Å³, with a median of 19% among those. Ten of them were among the 32 in oxides, and two among the five in Ge.", "definitions": "Strain and stress are positive in tension. The conventional cell's a lies along x and its b in the plane of x and y, and tensors are listed as xx, yy, zz, yz, xz and xy. The elastic dipole is minus the formation energy's slope in the strain, with the atoms' chemical potentials fixed. The relaxation volume is that energy's slope in the pressure, where 1 Å³ is 6.24 meV/GPa. It's the crystal's change of volume at a fixed number of sites. An atom's listed neighbours are only its nearest, and may leave out bonds that are over about a tenth longer. The barrier is the saddle's energy over the lowest form's, which needn't lie beside it, and leaves out the defect's formation. The migration dipole is the saddle's less the mean over the lowest form's orientations, and a positive migration volume means that pressure raises the barrier. Under biaxial strain the crystal is a film on the named plane with a free face, and under uniaxial stress a bar along the named direction with free sides, both by linear elasticity. Slopes are for the printed orientation under each equivalent plane or direction. The series takes at each sign the one that lowers the energy most, as if the defect could turn, and does so for the form and the saddle separately, so it gives the easiest copy of this hop, which needn't be enough for long-range travel. The barrier's slopes hold only while a strain splits the lowest form's orientations by less than kT.", "notes": ["Another saddle on the path lay within 0.15 eV of this one, and could become the highest under strain.", "Another form lay within 0.15 eV of the lowest, and could fall below it under strain.", "This charge needn't be the stable one at a given Fermi level.", "Without strain, one such path runs only along one line, or any equivalent one, and the search found none as low that spreads further."], "host_crystal": {"space_group": "I4_1/amd", "a_b_c_Å": {"r²SCAN": [6.623, 6.623, 5.988], "HSE06": [6.616, 6.616, 5.966], "PBEsol": [6.616, 6.616, 5.976]}, "volume_per_atom_Å3": {"r²SCAN": 10.94, "HSE06": 10.88, "PBEsol": 10.9}, "bulk_modulus_GPa": {"r²SCAN": 223, "HSE06": 223, "PBEsol": 217}, "elastic_constants_in_r²SCAN_GPa": {"C11": 417, "C12": 66, "C13": 154, "C33": 480, "C44": 110, "C66": 49}, "band_gap_eV": {"r²SCAN": 5.24, "HSE06": 6.49, "PBEsol": 4.7}, "gap_under_pressure_meV_per_GPa": {"r²SCAN": 27.6, "HSE06": 27.5, "PBEsol": 25.8}}, "lowest_form": {"charge": 0, "net_spin_μB": 0, "structure_in_r²SCAN": {"point_group_within_0.1_Å": "1", "in_words": "One Ge lies between the sites, with 3 O at 2.05 to 2.15 Å, 1 Si at 2.25 Å, 1 Zr at 2.56 Å and 1 Zr at 2.94 Å. One O has 1 Si at 1.82 Å, 1 Ge at 2.05 Å, 1 Zr at 2.20 Å and 1 Zr at 2.37 Å, and lies 0.59 Å from a site of O, which in the perfect crystal has 3 neighbours at a mean 2.01 Å. The host's other largest moves are O by 0.48 Å and O by 0.46 Å.", "nearest_atoms_Å": ["O -0.15 -1.01 0.14", "Ge 0.15 1.01 -0.14", "Si -1.34 -0.39 -1.09", "O -1.15 1.65 1.37", "O -0.04 3.11 -0.58", "Zr -1.30 -0.60 1.97", "Zr 2.13 -0.47 0.50", "O 2.53 1.74 0.92", "O -1.65 0.73 -2.35", "Zr 2.20 2.92 -1.02"]}, "Bader_charges_and_volumes_in_r²SCAN": "Ge +0.25 e and 14.9 Å³; O -1.39 e and 11.4 Å³; the perfect host's O -1.52 e and 13.3 Å³; the perfect host's Si +3.32 e and 2.8 Å³; the perfect host's Zr +2.77 e and 9.6 Å³", "elastic_dipole_eV": {"r²SCAN": [22.2, 17.7, 18.6, -1.1, 4.9, 3.4], "HSE06": [22.6, 18.5, 19.4, -1.8, 4.7, 4.1], "PBEsol": [19.8, 16.0, 16.5, -0.3, 4.8, 2.1]}, "relaxation_volume_Å3": {"r²SCAN": 14.1, "HSE06": 14.6, "PBEsol": 13.0}}, "saddle": {"charge": 0, "net_spin_μB": 0, "structure_in_r²SCAN": {"point_group_within_0.1_Å": "1", "in_words": "One Ge lies between the sites, with 2 O at 2.06 to 2.10 Å, 1 O at 2.34 Å, 1 Si at 2.35 Å, 1 Zr at 2.52 Å and 1 Zr at 2.79 Å. One O has 1 Si at 1.68 Å and 1 Zr at 2.27 Å, and lies 0.74 Å from a site of O, which in the perfect crystal has 3 neighbours at a mean 2.01 Å. The host's other largest moves are O by 0.46 Å.", "nearest_atoms_Å": ["O 1.01 0.02 -0.20", "Ge -1.01 -0.02 0.20", "Si 0.45 1.41 -0.97", "O -3.00 0.15 -0.44", "Zr 0.44 -2.06 0.52", "O -1.89 1.54 1.70", "O -1.87 -2.40 0.95", "Zr 0.42 1.48 2.06"]}, "Bader_charges_and_volumes_in_r²SCAN": "Ge +0.40 e and 14.1 Å³; O -1.48 e and 12.0 Å³", "elastic_dipole_eV": {"r²SCAN": [21.0, 23.1, 16.1, 1.0, -2.4, 1.9], "HSE06": [21.6, 22.7, 16.4, 1.0, -2.2, 2.2], "PBEsol": [19.1, 21.7, 14.2, 1.4, -2.9, 1.1]}, "relaxation_volume_Å3": {"r²SCAN": 14.9, "HSE06": 15.1, "PBEsol": 14.1}}, "hop": {"largest_moves_between_its_ends": "Ge by (-0.1, 0.2, -1.3) Å", "barrier_eV": {"r²SCAN": 0.32, "HSE06": 0.33, "PBEsol": 0.26}, "migration_dipole_eV": {"r²SCAN": [1.0, 3.1, -2.5, 1.0, -2.4, 1.9], "HSE06": [1.0, 2.2, -2.9, 1.0, -2.2, 2.2], "PBEsol": [1.2, 3.8, -2.3, 1.4, -2.9, 1.1]}, "migration_volume_Å3": {"r²SCAN": 0.8, "HSE06": 0.5, "PBEsol": 1.1}, "slopes_of_the_barrier": {"meV_per_%_of_biaxial_strain": {"(0 0 1)": {"r²SCAN": -57, "HSE06": -50, "PBEsol": -65}}, "meV_per_%_of_strain_under_uniaxial_stress": {"[1 0 0]": {"r²SCAN": -16, "HSE06": -18, "PBEsol": -17}, "[0 1 0]": {"r²SCAN": -38, "HSE06": -30, "PBEsol": -44}}}, "classical_rates_with_an_assumed_prefactor_of_1e13_per_s": {"at_400_°C": {"log10_of_hops_per_s": {"r²SCAN": 10.6, "HSE06": 10.5, "PBEsol": 11.0}, "factor_at_1_GPa_of_pressure": {"r²SCAN": 0.92, "HSE06": 0.95, "PBEsol": 0.89}, "range_of_the_methods_in_decades": 0.5}}}, "agreement_of_the_methods": "Each of the defect's volumes and slopes has 3 methods. Of the 6 that aren't close to zero, they agree on every sign, and their range is a median 16% of the largest size.", "series_in_r²SCAN": {"hydrostatic_pressure": {"volume_change_%": [-1.5, 0.0, 1.5], "pressure_GPa": [3.48, 0.0, -3.21], "lowest_form": {"change_in_formation_energy_meV": [289, 0, -298], "mean_distance_from_Ge_to_its_3_nearest_O_Å": [2.089, 2.1, 2.109]}, "saddle": {"change_in_formation_energy_meV": [310, 0, -312], "mean_distance_from_Ge_to_its_2_nearest_O_Å": [2.071, 2.078, 2.089]}, "barrier_eV": [0.342, 0.321, 0.307]}, "biaxial_strain_on_(0 0 1)": {"strain_%": [-2.0, -1.0, 0.0, 1.0, 2.0], "stress_GPa": [-8.51, -4.05, 0.0, 3.64, 6.89], "volume_change_per_unit_strain": 1.36, "lowest_form": {"change_in_formation_energy_meV": [534, 274, 0, -282, -564], "mean_distance_from_Ge_to_its_3_nearest_O_Å": [2.069, 2.084, 2.1, 2.118, 2.137]}, "saddle": {"change_in_formation_energy_meV": [670, 337, 0, -336, -669], "mean_distance_from_Ge_to_its_2_nearest_O_Å": [2.038, 2.058, 2.078, 2.1, 2.125]}, "barrier_eV": [0.457, 0.383, 0.321, 0.266, 0.216]}, "uniaxial_stress_along_[1 0 0]_unless_another_is_named": {"strain_%": [-1.0, 0.0, 1.0], "stress_GPa": [-3.81, 0.0, 3.53], "volume_change_per_unit_strain": 0.65, "lowest_form": {"direction": ["[0 1 0]", null, "[1 0 0]"], "change_in_formation_energy_meV": [98, 0, -161], "mean_distance_from_Ge_to_its_3_nearest_O_Å": [2.086, 2.1, 2.103]}, "saddle": {"direction": ["[1 0 0]", null, "[0 1 0]"], "change_in_formation_energy_meV": [140, 0, -169], "mean_distance_from_Ge_to_its_2_nearest_O_Å": [2.067, 2.078, 2.086]}, "barrier_eV": [0.363, 0.321, 0.313]}}, "run_times": ["r²SCAN relaxation and search for lower states of the perfect supercell, in the DFT code (180 atoms): 416 s on 8 vCPUs (AMD EPYC).", "r²SCAN relaxation and search for lower states, in the DFT code (181 atoms): 616 s on 8 vCPUs (AMD EPYC 9755).", "r²SCAN relaxations and searches for lower states under strain of the perfect supercell, in the DFT code, 4 runs (180 atoms): 612 to 976 s each on 8 vCPUs (AMD EPYC).", "r²SCAN relaxations and searches for lower states under strain, in the DFT code (181 atoms): 4,956 s on 8 vCPUs (AMD EPYC 9755).", "r²SCAN saddle search and search for lower states, in the DFT code (181 atoms): 1,974 s on 8 vCPUs (AMD EPYC 9755).", "r²SCAN saddle searches and searches for lower states under strain, in the DFT code (181 atoms): 7,215 s on 8 vCPUs (AMD EPYC 9755).", "HSE06 relaxation and search for lower states of the perfect supercell, in the DFT code (180 atoms): 40 s on one H100.", "HSE06 relaxation and search for lower states, in the DFT code (181 atoms): 47 s on one H100.", "HSE06 saddle search and search for lower states, in the DFT code (181 atoms): 62 s on one H100.", "PBEsol relaxation and search for lower states of the perfect supercell, in the DFT code (180 atoms): 130 s on 8 vCPUs (AMD EPYC).", "PBEsol relaxation and search for lower states, in the DFT code (181 atoms): 285 s on 8 vCPUs (AMD EPYC 9755).", "PBEsol saddle search and search for lower states, in the DFT code (181 atoms): 236 s on 8 vCPUs (AMD EPYC 9755)."]}